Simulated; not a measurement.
{"formula": "C8H8N2O2", "space_group": "P-1", "property": "band gap", "method": {"name": "HSE06, without phonons or spin–orbit coupling, but for the values that name the coupling", "program": "dft", "known_error": ""}, "notes": ["Coordinates of k are in the reciprocal axes of the conventional cell."], "values": {"band_gap_eV": 3.86, "gap_type": "direct", "valence_top_at": "zone-boundary point k = (0.5, 0, 0)", "conduction_bottom_at": "zone-boundary point k = (0.5, 0, 0)", "least_direct_gap_eV": 3.86, "band_gap_with_spin_orbit_eV": 3.86}, "structure": {"cell": {"a": 5.677, "b": 8.127, "c": 8.826, "alpha": 117.16, "beta": 105.72, "gamma": 88.99}, "sites": [["C", "2i", 0.0307, 0.2037, 0.4658], ["C", "2i", 0.0796, 0.5467, 0.2922], ["C", "2i", 0.1322, 0.6682, 0.4722], ["C", "2i", 0.1361, 0.4463, 0.8254], ["C", "2i", 0.2467, 0.1942, 0.5811], ["C", "2i", 0.2961, 0.3179, 0.7622], ["C", "2i", 0.313, 0.8543, 0.7878], ["C", "2i", 0.3491, 0.6866, 0.6235], ["H", "2i", 0.1764, 0.5414, 0.9665], ["H", "2i", 0.2031, 0.4464, 0.2417], ["H", "2i", 0.3097, 0.8229, 0.8949], ["H", "2i", 0.3511, 0.5605, 0.6387], ["H", "2i", 0.3714, 0.0949, 0.5333], ["H", "2i", 0.4508, 0.9734, 0.8401], ["H", "2i", 0.4623, 0.3108, 0.8536], ["H", "2i", 0.4764, 0.2895, 0.3976], ["O", "2i", 0.1206, 0.1401, 0.984], ["O", "2i", 0.2213, 0.9126, 0.2294], ["N", "2i", 0.0152, 0.9493, 0.1705], ["N", "2i", 0.0692, 0.9015, 0.72]], "relaxed_in": "r²SCAN+rVV10", "starting_structure": "a measured one from the Crystallography Open Database"}, "ground_state": {"method": "r²SCAN+rVV10", "program": "dft", "energy_above_hull_meV_per_atom": 374, "band_gap_eV": 3.08, "magnetic_order": "none"}, "notes_on_the_results": {"notes": ["Spin–orbit coupling doesn't change the gap in r²SCAN on this structure, and so is taken not to change HSE06's."]}, "run_times": {"this_property": ["HSE06 single point with band energies (40 atoms, 24 k-points, bands at 6 k-points): 56 s on 16 vCPUs (Intel Xeon).", "r²SCAN single point, 2 runs (40 atoms): 8 s (36 k-points) and 30 s (140 k-points) on 16 vCPUs (Intel Xeon).", "r²SCAN single point with band energies, 2 runs (40 atoms, 36 k-points): 9 s (bands at 37 k-points) and 15 s (bands at 141 k-points) on 16 vCPUs (Intel Xeon).", "r²SCAN+SOC single point with band energies (40 atoms, 36 k-points, with a search for the band edges over many further k-points): 22 s on 16 vCPUs (Intel Xeon).", "Together these used 37 vCPU-minutes.", "Of these, the runs added for a study of the band edges with spin–orbit coupling (methods run: r²SCAN, r²SCAN+SOC) used 22 vCPU-minutes.", "A calculation may also rest on runs that weren't added for it."]}}